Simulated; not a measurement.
{"formula": "Y2Cu(SO4)2(TeO3)2", "space_group": "P-1", "property": "relaxed structure and formation energy", "method": {"name": "r²SCAN", "program": "dft", "known_error": "On oxides and halides in our tests, it missed measured formation enthalpies by 0.07 eV per atom and volumes by 1% on average. Its competing phases and elements may have used any of our builds. Put on one zero, their energies agreed within 0.13 meV per atom in nine of ten, but about one magnetic run in fifty ended in another state."}, "notes": ["A learned potential took the relaxation's first steps, and DFT finished it. No distortion of lower symmetry was looked for, except any that an order of spins or orbitals brings, so the crystal may be unstable against one.", "The values with spin–orbit coupling rest on a further run, with no atom moved and the spins started along c. All the others leave it out.", "The hull is built from a list of measured and predicted phases of these elements, in the same method. Most of those were relaxed by a learned potential and then loosely by DFT, which in a few left the potential's cell as it was.", "In our tests the cohesive energies of 22 transition metals missed by 0.4 eV per atom on average, and a compound carries its elements' errors in proportion.", "A label such as O1 counts that element's sites, in the structure's order.", "Our list of phases has no other structure of this formula, so none was compared.", "r²SCAN binds monovalent Cu in oxides too weakly against divalent Cu and the metal, by about 0.1 eV for each Cu atom in our test against measurement. So it makes Cu₂O unstable against CuO and Cu, though the real one is stable.", "Its gap is called direct or indirect in the zone of the magnetic cell, which is twice as large as the crystal's primitive cell and folds its bands.", "r²SCAN can choose the wrong magnetic order, or give one to a crystal that really has none."], "caution": "Some of these results are doubtful; see the notes after them.", "structure": {"cell": {"a": 5.162, "b": 7.847, "c": 8.132, "alpha": 62.34, "beta": 74.11, "gamma": 85.26}, "sites": [["Y", "2i", 0.0673, 0.2505, 0.5206], ["Cu", "1a", 0, 0, 0], ["Te", "2i", 0.4925, 0.7279, 0.1528], ["S", "2i", 0.2568, 0.7461, 0.7507], ["O", "2i", 0.1477, 0.5842, 0.7391], ["O", "2i", 0.1415, 0.7436, 0.937], ["O", "2i", 0.1773, 0.9212, 0.5935], ["O", "2i", 0.2528, 0.928, 0.1562], ["O", "2i", 0.2542, 0.56, 0.3885], ["O", "2i", 0.2705, 0.1864, 0.7568], ["O", "2i", 0.4473, 0.2606, 0.2861]], "relaxed_in": "r²SCAN", "before_relaxation": {"source": "a measured one from the Crystallography Open Database", "space_group": "P-1", "cell": {"a": 5.165, "b": 7.815, "c": 8.101, "alpha": 62.65, "beta": 73.88, "gamma": 85.27}, "sites": [["Y", "2i", 0.0726, 0.2507, 0.5194], ["Cu", "1a", 0, 0, 0], ["Te", "2i", 0.49, 0.7282, 0.1552], ["S", "2i", 0.2514, 0.7474, 0.7515], ["O", "2i", 0.1374, 0.5857, 0.7423], ["O", "2i", 0.1369, 0.7482, 0.9357], ["O", "2i", 0.1768, 0.9226, 0.5924], ["O", "2i", 0.2514, 0.9273, 0.1581], ["O", "2i", 0.2531, 0.5609, 0.3906], ["O", "2i", 0.2728, 0.1876, 0.7555], ["O", "2i", 0.4538, 0.2626, 0.2846]]}}, "values": {"formation_energy_eV_per_atom": -1.984, "energy_above_hull_meV_per_atom": 0, "cohesive_energy_eV_per_atom": 4.95, "band_gap_eV": 1.69, "gap_is_direct": true, "least_direct_gap_eV": 1.69, "density_g_per_cm3": 4.65, "volume_Å3_per_atom": 13.34, "magnetic_order": "antiferromagnetic", "kind_of_order_is_decided_in_this_method": true, "net_moment_μB_per_formula_unit": 0.0, "formation_energy_with_spin_orbit_eV_per_atom": -1.979, "band_gap_with_spin_orbit_eV": 1.68, "dimensions_of_bonding": 3, "is_polar": false, "nearest_neighbours_Å": {"S–O": 1.46, "Te–O": 1.89, "Cu–O": 1.94, "Y–O": 2.27}, "neighbours": {"Y": "8 O at 2.27 to 2.52 Å", "Cu": "6 O (2 at 1.94, 2 at 2.03 and 2 at 2.31 Å) [CuO₆ octahedron, uneven bonds, angles 86 to 94°]", "Te": "3 O (2 at 1.89 and 1 at 1.92 Å) [TeO₃ trigonal pyramid]", "S": "4 O (1 at 1.46, 2 at 1.48 and 1 at 1.50 Å)", "O1 and O7": "1 S at 1.48 Å and 1 Y at 2.31 to 2.42 Å", "O2": "1 S at 1.46 Å and 1 Cu at 2.31 Å (S–O–Cu 128°)", "O3": "1 S at 1.50 Å and 2 Y at 2.42 and 2.52 Å", "O4 and O6": "1 Te at 1.89 to 1.92 Å, 1 Cu at 1.94 to 2.03 Å and 1 Y at 2.27 to 2.49 Å", "O5": "1 Te at 1.89 Å and 2 Y at 2.32 and 2.34 Å"}, "shortest_distances_of_other_pairs_Å": {"Y–Cu": 3.38, "Y–Y": 3.79}, "lowest_mixture_of_other_formulas": [{"formula": "Y4(Te4O10)(SO4)4", "space_group": "P-1", "share_of_atoms": 0.905, "formation_energy_eV_per_atom": -2.102, "structure_is_by_analogy": true}, {"formula": "CuO", "space_group": "C2/c", "share_of_atoms": 0.095, "formation_energy_eV_per_atom": -0.771, "structure_is_from": "the Materials Project"}], "energy_above_that_mixture_meV_per_atom": -9}, "measured": ["Measured at 298 K: a = 5.165 Å, b = 7.815 Å, c = 8.101 Å, α = 62.65°, β = 73.88° and γ = 85.27° (Lin et al., Chemistry of Materials, 2014; COD 4001908). The relaxed volume is 0.6% larger. In the measured cell, the relaxed fractional coordinates put every atom within 0.06 Å of its measured place.", "Measured: volume 13.27 Å³/atom (298 K, diffraction)."], "notes_on_the_results": {"notes": ["Through its 8 O, Y shares edges with 2 Y, 1 Cu, 1 Te and 1 S, and corners with 2 Te and 2 S. Through its 6 O, Cu shares edges with 2 Y, and corners with 4 Te and 2 S. Through its 3 O, Te shares an edge with 1 Y, and corners with 2 Y and 2 Cu. Through its 4 O, S shares an edge with 1 Y, and corners with 2 Y and 1 Cu.", "The formation energy is relative to hcp Y (ferromagnetic in r²SCAN, unlike the real metal; the moments lower that metal by about 40 meV per Y atom), fcc Cu, trigonal Te, orthorhombic S₈ and O₂ molecules.", "The relaxed crystal is itself among the listed phases, one from the Materials Project, and the Materials Project or the COD lists a sample in its space group.", "Without a U, the gap in r²SCAN of a compound with moments on an open d shell can be several times too narrow."]}, "run_times": {"relaxation_and_ground_state": ["The learned potential PET-MAD, first guess at the structure, which DFT may not use (21 atoms): 14 s on 4 vCPUs (AMD EPYC).", "r²SCAN single point, 17 runs (spin-polarised): from 6 s (21 atoms, 45 k-points, light settings) to 47 s (42 atoms, 80 k-points) on 16 vCPUs (AMD EPYC), summing to 4.4 min.", "r²SCAN single point (21 atoms, 45 k-points, light settings): 17 s on 4 vCPUs (AMD EPYC).", "r²SCAN relaxation (21 atoms, 45 k-points, spin-polarised, 8 steps): 27 s on 16 vCPUs (AMD EPYC).", "r²SCAN single point with band energies, 3 runs (42 atoms, spin-polarised): from 28 s (18 k-points, bands at 13 k-points) to 1.7 min (80 k-points, bands at 94 k-points) on 16 vCPUs (AMD EPYC), summing to 3.2 min.", "r²SCAN+SOC single point with band energies (42 atoms, 18 k-points, bands at 13 k-points): 6.7 min on 16 vCPUs (AMD EPYC).", "Together these used 4.0 vCPU-hours."]}}